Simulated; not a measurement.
{"formula": "NaEuMo2O8", "space_group": "I-4", "property": "magnetic ground state among collinear orders", "method": {"name": "r²SCAN", "program": "dft", "known_error": "On compounds whose moments are Eu's in our tests, it told rightly whether a magnet has a net moment or is an antiferromagnet in 40 of 65, gave a net moment to 25 of the 51 antiferromagnets, and gave moments to all 6 that have no magnetic order. Its competing phases and elements may have used any of our builds. Put on one zero, their energies agreed within 0.13 meV per atom in nine of ten, but about one magnetic run in fifty ended in another state."}, "notes": ["The moments are spins alone, and a site's is that within a sphere whose radius is about 0.4 of its atom's shortest bond.", "r²SCAN puts Eu's filled 4f levels too high, which narrows the gap of a compound of divalent Eu or closes it, and its volume can be 5% too small. It also binds trivalent Eu too weakly, by about 0.6 eV for each Eu atom beyond its usual error, in our test against measurement.", "Beside the open 4f shell of trivalent Ce, Eu or Yb, the gap in r²SCAN usually opens at the 4f levels, and was 4 to 8 times too narrow in our tests on five oxides."], "caution": "Some of these results are doubtful; see the notes after them.", "values": {"magnetic_order": "ferromagnetic", "kind_of_order_is_decided_in_this_method": false, "net_moment_μB_per_formula_unit": 6.0, "magnetisation_T": 0.45, "site_moments_μB": {"Eu": 5.98}, "list_of_orders": [{"order": "parallel spins", "energy_meV_per_magnetic_atom": 0}, {"order": "spins opposed in none of the Eu–Eu pairs at 5.24 Å and all at 6.77 Å", "energy_meV_per_magnetic_atom": 0.3}, {"order": "spins opposed in half of the Eu–Eu pairs at 5.24 Å and half at 6.77 Å", "energy_meV_per_magnetic_atom": 0.7}, {"order": "spins opposed in all of the Eu–Eu pairs at 5.24 Å and half at 6.77 Å", "energy_meV_per_magnetic_atom": 0.9}]}, "structure": {"cell": {"a": 5.24, "c": 11.325}, "sites": [["Na", "2a", 0, 0, 0], ["Eu", "2c", 0, 0.5, 0.25], ["Mo", "2b", 0, 0, 0.5], ["Mo", "2d", 0, 0.5, 0.75], ["O", "8g", 0.1462, 0.2392, 0.4117], ["O", "8g", 0.1568, 0.7416, 0.8329]], "relaxed_in": "r²SCAN", "starting_structure": "a calculated one from the Materials Project"}, "ground_state": {"method": "r²SCAN", "program": "dft", "energy_above_hull_meV_per_atom": 0}, "notes_on_the_results": {"notes": ["By their coarse meshes of k-points, the list's energies can be several meV off.", "The lowest orders that were compared lie within 1 meV per magnetic atom of each other, so in this method the crystal would order only below about 10 K, if at all, unless other pairs of spins couple more strongly.", "Its Eu has a moment of about 6 μB, which marks it as trivalent, or nearly so. The real trivalent ion has no moment in its ground state, since its orbital moment, which is left out here, cancels its spin. r²SCAN also puts its one empty majority-spin 4f level at or just above the Fermi level, which closes any real gap or makes it far too narrow.", "The magnetic order is undecided, since the lowest states are too close to rank with confidence. One of them has opposed spins and no net moment, and the values are for another.", "This is the lowest state found from four collinear starts. The list's distances and energies, per Eu, are from rougher runs with fewer k-points, on the structure relaxed from parallel spins. With the full k-points, and relaxed only where that promised a gain, the best other state lies 0.3 meV per Eu higher. In the rougher runs, an opposed order at +0.9 meV per Eu has a gap in r²SCAN that is 0.06 eV wider than parallel spins'."]}}